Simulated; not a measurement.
{"formula": "Fe5Ge3O12", "space_group": "Fdd2", "property": "orbital make-up of the electronic states", "method": {"name": "r²SCAN+U (U = 2.5 eV on Fe), with Löwdin's projections of the states", "program": "our DFT code", "known_error": "In our tests on eleven compounds of Cr to Ni, VASP's U, which acts on other orbitals than our DFT code's, gave the d states 1 to 9 points more of the valence edge, in one made the lowest empty state another band's, and moved the d states' centre up by up to 0.4 eV and the anion's p down by up to 0.6 in the five where those were compared, while another choice of orbitals often changes a share by 10 to 60% of itself."}, "notes": ["Our DFT code projects the states on free atoms' orbitals, made orthogonal by Löwdin's method, and our own script averages over energy, so counts and shares are approximate.", "A shell's centre is the mean energy of the middle 80% of its filled states, over all its element's atoms, and its marks are the means around their 10% and 90% points. Its count includes its share of the bonds, so a formally empty shell has one too.", "What a shell has below the lowest energy that is counted, as in the 2s bands of N, O and F, is left out, so its count can be short.", "Energies are from the valence-band top, and states are counted down to −12 eV, or −17 for Ge 4s. A shell may have gaps between its marks, so its centre is a mean and needn't be a level. Weight in a distant band can pull a mark far out, and the centre too.", "The U lowers the filled states of the shell that it acts on and raises the empty ones, so these figures depend on its size.", "The shares of the highest filled and the lowest empty state are means over any states that are degenerate with them. Those within 0.3 eV can differ, since a flatter band nearby can outweigh that state.", "The rest of the states lies in shells that aren't named, such as most elements' outer s, or in no orbital, as between the atoms. Most metals' empty p shells aren't projected on, so their neighbours' counts and shares take in part of that weight.", "The remaining notes are on the crystal's structure and ground state.", "In our tests on oxides, the gap in r²SCAN with a U missed measured ones by 0.5 eV on average, and was about as often too wide as too narrow.", "r²SCAN+U can choose the wrong magnetic order, or give one to a crystal that really has none.", "With a U, an order of the d orbitals can distort a crystal far more than it really does."], "caution": "The crystal's structure or ground state is in some doubt; see the notes after the results.", "values": {"filled_shells": {"Fe 3d": {"electrons_per_atom": 5.9, "centre_eV": -4.93, "lower_mark_eV": -8.3, "upper_mark_eV": -1.1}, "Ge 4s": {"electrons_per_atom": 0.5, "centre_eV": -9.09, "lower_mark_eV": -9.8, "upper_mark_eV": -6.3}, "Ge 4p": {"electrons_per_atom": 1.0, "centre_eV": -6.03, "lower_mark_eV": -7.7, "upper_mark_eV": -3.6}, "O 2p": {"electrons_per_atom": 5.1, "centre_eV": -4.49, "lower_mark_eV": -7.6, "upper_mark_eV": -2.3}}, "shares_within_0.3_eV_of_the_valence_band_top_percent": {"Fe 3d": 92, "O 2p": 6, "the rest": 1}, "shares_within_0.3_eV_of_the_conduction_band_bottom_percent": {"Fe 3d": 90, "O 2p": 8, "Ge 4s": 1, "Ge 4p": 1, "the rest": 1}, "shares_of_the_highest_filled_state_percent": {"Fe 3d": 91, "O 2p": 8, "the rest": 1}, "shares_of_the_lowest_empty_state_percent": {"Fe 3d": 87, "O 2p": 4, "Ge 4s": 4, "Ge 4p": 2, "the rest": 3}}, "structure": {"cell": {"a": 9.724, "b": 9.753, "c": 18.87}, "sites": [["Fe", "8a", 0, 0, 0], ["Fe", "8a", 0, 0, 0.2665], ["Fe", "8a", 0, 0, 0.5437], ["Fe", "16b", 0.0051, 0.2554, 0.146], ["Ge", "8a", 0, 0, 0.7705], ["Ge", "16b", 0.0459, 0.2018, 0.3962], ["O", "16b", 0.0776, 0.3613, 0.2266], ["O", "16b", 0.1016, 0.3656, 0.4187], ["O", "16b", 0.1093, 0.3748, 0.5754], ["O", "16b", 0.1126, 0.326, 0.0664], ["O", "16b", 0.1222, 0.1038, 0.4666], ["O", "16b", 0.1216, 0.3456, 0.8768]], "relaxed_in": "r²SCAN+U (U = 2.5 eV on Fe)", "starting_structure": "a calculated one from the Materials Project"}, "ground_state": {"method": "r²SCAN+U", "program": "our DFT code", "energy_above_hull_meV_per_atom": 29, "magnetic_order": "antiferromagnetic", "kind_of_order_is_decided_in_this_method": false}, "notes_on_the_results": {"notes": ["The remaining notes are on the crystal's structure and ground state.", "The crystal's relaxation began in space group I-42d with 40 atoms in the primitive cell, and didn't keep that symmetry.", "The magnetic order is undecided, since the lowest states are too close to rank with confidence.", "The electrons with a U may settle in several states, and this is the lowest that a search found in this cell."]}, "run_times": {"this_property": ["Our DFT code, r²SCAN+U single point with density of states (40 atoms, 4×4×4 k-mesh, 9×9×9 k-mesh for the density of states, spin-polarised): 9.4 min on 16 vCPUs (AMD EPYC)."]}}